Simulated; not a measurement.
{"material": "amorphous SiO₂/largely crystalline HfO₂ with an oxide layer of 50% Ce and 50% Po", "family": "dipole layers between amorphous silica and largely crystalline hafnia", "design": {"dopant": "Ce", "codopant": "Po", "share": 50}, "added_cations_1e14_per_cm2": {"Ce": 3.63, "Po": 3.63}, "method": "Learned potentials made this structure. NEP89 quenched the two films, and PET-MAD relaxed them, and then, with every mass set to 25 u, melted the middle of the stack at 5000 K, held it at 3200 K for 4.5 ps, cooled it to 1400 K in 9 ps and then to 100 K, and relaxed it. r²SCAN at 500 eV (PAW, Γ point, dipole correction) then relaxed it for up to 12 steps, towards 0.12 eV/Å. Atoms tagged 0 stayed where the potentials put them, and those tagged 2 moved as one body. The undoped stacks' and crystalline oxides' values were calculated beforehand in the DFT code, with the same PAW files. A threshold shift is the vacuum step of a blank, which is the same stack with a layer of HfO₂, less this stack's.", "check_against_measurements": "This method missed its check: for six elements, differences between mean shifts were 0.32 V off, where 0.25 was allowed and predicting no change gives 0.44. That supports a large change's direction, and not its size. The other quantities are unchecked. No measured shift was compared for Ce. No measured shift was compared for Po.", "limits": "There is no silicon channel, gate metal or fixed charge, and the layer was put at the interface by hand. The potentials have no explicit long-range electrostatics. PET-MAD's energies favour large dipoles more than r²SCAN's do, so it probably exaggerates differences between layers. The slab's free faces can set its gap. The melt's height is fixed by an assumed volume for each oxide, which the added thickness mostly repeats.", "note": "This is one small glass. Its step scatters from glass to glass by 0.6 to 1.2 V, depending on the layer, so only the mean of many is a prediction. A state's shares are as the DFT code divides it among the atoms, and another division would give other shares.", "zero_of_the_shifts": "The blank only adds HfO₂ to HfO₂, which should shift nothing, yet its vacuum step lies 0.26 ± 0.05 V from that of the stack with no layer, for an unknown cause. So the zero of these shifts is unsure by about that much, and those from the blank were mostly more negative than the measured ones.", "threshold_shift_of_all_cells_V": {"mean": -0.741, "standard_error": 0.06, "cells": 122, "mean_from_the_stack_with_no_layer": -0.474}, "r2SCAN": {"vacuum_step_hafnia_less_silica_eV": -0.931, "slab_gap_eV": 1.586, "highest_filled_state_shares": {"Si": 0.0, "O": 0.95, "Hf": 0.04, "Po": 0.0, "Ce": 0.01}, "lowest_empty_state_shares": {"Si": 0.0, "O": 0.05, "Hf": 0.0, "Po": 0.0, "Ce": 0.94}, "threshold_shift_V": -0.31, "largest_force_left_eV_per_angstrom": 0.033, "dopants": {"Ce": {"effective_coordination_number": 5.23, "oxygen_bond_angstrom": 2.253, "share_of_its_oxygens_on_Si": 0.11, "share_of_its_oxygens_on_Hf": 0.68}, "Po": {"effective_coordination_number": 3.4, "oxygen_bond_angstrom": 2.045, "share_of_its_oxygens_on_Si": 0.53, "share_of_its_oxygens_on_Hf": 0.2}}, "Si_O_Si_bridges": 42, "oxygens_on_one_Si": 12, "O_O_bonds": 0}, "structure_from_the_learned_potentials": {"cell_angstrom": [10.5, 10.5, 30.0], "elements": "Si Si O O O O Si Si O Si Si Si O O Si O O O O O Si Si Si O Si Si O O Si Si O Si O O O O O Si Si O O O O O O O O O O O Si O Si O O O Si O O O Si O O O O O O O O Si Si O O O O O Hf Hf Hf O O O Hf O O O O O Hf O Hf O Hf O O O O Hf O O Hf O Hf Hf Hf O O Hf Hf O Hf O O O O O Hf O O O O O Hf Hf Hf O Hf O Hf O O O O O O Hf O O O O O Hf O Hf O O Po O Po Po O Ce Ce O Ce O O O O O Ce O Po O O O O O", "tags": "111011101000100000101010100111110001000011100110010010100101111001100101112111111212122221212121122212221112112222121112212121122211112222221121111111111111111111111111", "positions_angstrom": [[9.82, 8.582, 13.384], [8.188, 0.977, 9.382], [2.067, 5.789, 9.825], [2.651, 1.291, 7.402], [8.987, 3.566, 14.153], [4.698, 6.944, 14.566], [5.717, 6.135, 13.599], [8.625, 1.405, 6.293], [8.252, 8.56, 12.929], [2.862, 2.906, 7.333], [1.826, 6.92, 8.686], [10.411, 3.842, 6.243], [6.11, 7.123, 12.38], [6.499, 3.457, 7.566], [7.624, 4.631, 7.61], [4.256, 3.054, 6.411], [7.015, 5.874, 6.786], [8.949, 10.359, 5.87], [1.214, 6.448, 17.411], [7.37, 8.236, 5.745], [0.159, 0.386, 11.326], [3.783, 0.12, 7.44], [2.438, 4.228, 10.057], [3.461, 9.398, 6.409], [7.028, 8.355, 11.884], [7.291, 8.768, 8.951], [8.755, 1.414, 7.936], [6.534, 7.658, 16.358], [0.051, 3.44, 11.6], [7.684, 3.872, 10.402], [0.103, 1.858, 12.098], [4.957, 3.755, 11.94], [2.096, 7.242, 5.54], [6.136, 8.044, 8.061], [7.091, 1.838, 5.807], [9.21, 0.93, 14.779], [9.135, 4.276, 7.156], [0.604, 6.722, 6.027], [6.324, 7.329, 6.597], [3.176, 3.6, 8.791], [6.247, 9.779, 11.804], [4.426, 6.185, 17.095], [7.535, 2.3, 10.026], [7.843, 4.937, 9.174], [9.776, 2.42, 5.661], [7.528, 8.043, 10.374], [1.665, 8.336, 9.476], [1.421, 3.504, 6.826], [3.222, 7.095, 7.862], [9.058, 3.965, 11.268], [3.409, 7.758, 6.384], [8.639, 8.682, 7.992], [4.968, 7.379, 16.128], [4.869, 7.239, 5.876], [3.47, 9.165, 11.4], [10.0, 7.893, 5.762], [8.78, 8.806, 6.343], [1.541, 0.212, 10.483], [7.026, 10.352, 9.199], [4.84, 4.83, 13.163], [2.611, 9.094, 15.752], [3.728, 3.993, 18.626], [3.519, 3.978, 11.226], [5.224, 0.85, 7.215], [3.758, 9.966, 8.901], [1.012, 3.497, 10.295], [9.742, 8.844, 14.985], [0.204, 5.249, 5.406], [0.657, 6.54, 7.644], [2.642, 9.529, 10.073], [5.748, 2.313, 6.694], [9.377, 0.385, 10.324], [9.127, 2.44, 20.094], [3.754, 2.47, 20.635], [7.918, 2.56, 24.588], [8.981, 9.83, 20.45], [10.3, 4.947, 17.229], [4.97, 4.251, 20.416], [4.718, 7.707, 20.47], [8.677, 9.448, 17.451], [1.74, 7.884, 15.098], [2.668, 6.065, 24.582], [10.093, 7.944, 20.491], [10.36, 2.563, 24.531], [1.027, 0.851, 19.008], [7.92, 6.059, 24.583], [2.661, 9.564, 24.586], [10.313, 7.816, 22.574], [9.064, 7.812, 24.161], [5.952, 7.985, 18.903], [6.478, 9.56, 23.061], [1.072, 2.616, 20.912], [9.065, 0.809, 24.163], [0.742, 4.27, 12.795], [7.591, 4.307, 22.772], [7.016, 5.582, 14.363], [10.104, 2.997, 16.701], [3.812, 0.811, 24.161], [5.064, 0.81, 22.576], [7.593, 0.808, 22.775], [2.435, 2.453, 19.073], [5.064, 7.809, 22.574], [3.812, 7.813, 24.158], [3.814, 4.312, 24.163], [10.283, 0.85, 20.512], [6.27, 9.535, 20.966], [3.617, 0.741, 18.74], [1.228, 6.065, 23.055], [7.43, 9.358, 19.243], [6.092, 6.052, 20.962], [6.478, 6.059, 23.06], [7.592, 7.811, 22.773], [5.064, 4.31, 22.578], [10.315, 0.811, 22.575], [1.041, 9.563, 20.965], [10.361, 6.064, 24.528], [2.889, 5.87, 18.414], [6.497, 0.662, 18.931], [3.638, 5.877, 20.361], [2.342, 7.815, 22.767], [2.343, 0.814, 22.77], [0.519, 6.114, 20.852], [6.477, 2.557, 23.061], [10.456, 8.211, 16.884], [1.225, 9.565, 23.056], [9.066, 4.789, 18.931], [4.974, 0.782, 20.401], [10.356, 9.565, 24.53], [1.228, 2.563, 23.058], [2.667, 2.564, 24.587], [7.817, 4.396, 16.721], [0.694, 4.978, 15.281], [0.446, 8.487, 18.827], [3.176, 7.823, 18.962], [5.103, 9.56, 24.529], [9.065, 4.308, 24.158], [5.109, 2.56, 24.535], [5.11, 6.064, 24.534], [7.913, 9.56, 24.594], [2.343, 4.313, 22.772], [3.753, 9.59, 20.655], [10.344, 4.235, 20.395], [10.314, 4.309, 22.573], [2.279, 9.627, 19.169], [1.702, 9.522, 17.013], [7.217, 1.79, 16.528], [4.658, 0.15, 12.69], [1.143, 4.236, 18.798], [1.531, 6.032, 13.801], [7.214, 3.562, 14.991], [2.176, 2.248, 16.905], [7.549, 2.679, 18.552], [7.792, 10.28, 15.567], [5.237, 2.244, 12.436], [7.235, 6.26, 18.046], [10.462, 7.1, 13.073], [2.798, 10.451, 14.831], [9.205, 6.645, 16.92], [0.046, 9.734, 12.478], [6.27, 2.554, 20.86], [0.29, 2.538, 14.844], [8.411, 7.472, 19.564], [3.659, 1.703, 15.713], [4.086, 8.73, 16.285], [2.642, 2.588, 14.284], [6.295, 4.254, 11.148], [6.286, 4.36, 18.847], [5.795, 0.085, 14.412]]}, "structure_after_r2SCAN": {"cell_angstrom": [10.5, 10.5, 30.0], "elements": "Si Si O O O O Si Si O Si Si Si O O Si O O O O O Si Si Si O Si Si O O Si Si O Si O O O O O Si Si O O O O O O O O O O O Si O Si O O O Si O O O Si O O O O O O O O Si Si O O O O O Hf Hf Hf O O O Hf O O O O O Hf O Hf O Hf O O O O Hf O O Hf O Hf Hf Hf O O Hf Hf O Hf O O O O O Hf O O O O O Hf Hf Hf O Hf O Hf O O O O O O Hf O O O O O Hf O Hf O O Po O Po Po O Ce Ce O Ce O O O O O Ce O Po O O O O O", "tags": "111011101000100000101010100111110001000011100110010010100101111001100101112111111212122221212121122212221112112222121112212121122211112222221121111111111111111111111111", "positions_angstrom": [[9.686, 8.643, 13.394], [8.173, 0.99, 9.382], [2.039, 5.787, 9.815], [2.651, 1.291, 7.402], [8.818, 3.6, 14.152], [4.556, 6.999, 14.56], [5.639, 6.283, 13.583], [8.625, 1.405, 6.293], [8.126, 8.664, 12.923], [2.862, 2.906, 7.333], [1.826, 6.92, 8.686], [10.411, 3.842, 6.243], [5.928, 7.303, 12.362], [6.499, 3.457, 7.566], [7.624, 4.631, 7.61], [4.256, 3.054, 6.411], [7.015, 5.874, 6.786], [8.949, 10.359, 5.87], [0.968, 6.728, 17.376], [7.37, 8.236, 5.745], [0.129, 0.406, 11.341], [3.783, 0.12, 7.44], [2.446, 4.245, 10.059], [3.461, 9.398, 6.409], [6.914, 8.481, 11.866], [7.291, 8.768, 8.951], [8.755, 1.414, 7.936], [6.323, 7.788, 16.371], [0.058, 3.445, 11.642], [7.695, 3.876, 10.405], [0.093, 1.864, 12.127], [4.968, 3.832, 11.944], [2.096, 7.242, 5.54], [6.136, 8.044, 8.061], [7.091, 1.838, 5.807], [9.271, 1.021, 14.906], [9.135, 4.276, 7.156], [0.604, 6.722, 6.027], [6.324, 7.329, 6.597], [3.176, 3.6, 8.791], [6.187, 9.934, 11.784], [4.15, 6.421, 17.109], [7.505, 2.314, 10.01], [7.843, 4.937, 9.174], [9.776, 2.42, 5.661], [7.472, 8.081, 10.395], [1.676, 8.336, 9.482], [1.421, 3.504, 6.826], [3.222, 7.095, 7.862], [9.075, 3.95, 11.248], [3.409, 7.758, 6.384], [8.639, 8.682, 7.992], [4.759, 7.538, 16.1], [4.869, 7.239, 5.876], [3.463, 9.252, 11.414], [10.0, 7.893, 5.762], [8.78, 8.806, 6.343], [1.505, 0.211, 10.49], [7.026, 10.352, 9.199], [4.874, 4.894, 13.176], [2.429, 9.282, 15.667], [3.492, 4.27, 18.622], [3.554, 4.09, 11.21], [5.224, 0.85, 7.215], [3.758, 9.966, 8.901], [1.058, 3.48, 10.363], [9.572, 8.933, 14.985], [0.204, 5.249, 5.406], [0.657, 6.54, 7.644], [2.631, 9.546, 10.078], [5.748, 2.313, 6.694], [9.356, 0.412, 10.33], [8.915, 2.705, 20.054], [3.517, 2.75, 20.631], [7.686, 2.864, 24.585], [8.77, 10.136, 20.438], [10.04, 5.196, 17.241], [4.759, 4.521, 20.399], [4.48, 7.988, 20.465], [8.423, 9.688, 17.454], [1.658, 8.069, 14.924], [2.436, 6.369, 24.579], [9.882, 8.248, 20.502], [10.128, 2.867, 24.528], [0.812, 1.12, 18.989], [7.688, 6.363, 24.58], [2.429, 9.868, 24.582], [10.081, 8.12, 22.571], [8.832, 8.116, 24.158], [5.722, 8.285, 18.9], [6.246, 9.864, 23.058], [0.848, 2.908, 20.896], [8.833, 1.113, 24.16], [0.671, 4.318, 12.847], [7.359, 4.611, 22.768], [7.004, 5.824, 14.292], [9.857, 3.209, 16.822], [3.58, 1.115, 24.158], [4.832, 1.114, 22.573], [7.361, 1.112, 22.772], [2.204, 2.738, 19.072], [4.832, 8.113, 22.571], [3.58, 8.117, 24.155], [3.582, 4.616, 24.16], [10.082, 1.137, 20.515], [6.045, 9.847, 20.959], [3.413, 1.04, 18.712], [0.996, 6.369, 23.052], [7.2, 9.656, 19.274], [5.878, 6.339, 20.907], [6.246, 6.363, 23.057], [7.36, 8.115, 22.77], [4.832, 4.614, 22.575], [10.083, 1.115, 22.572], [0.829, 9.861, 20.956], [10.129, 6.368, 24.525], [2.629, 6.14, 18.434], [6.304, 0.967, 18.91], [3.416, 6.153, 20.362], [2.11, 8.119, 22.764], [2.111, 1.118, 22.766], [0.3, 6.41, 20.828], [6.245, 2.861, 23.058], [10.241, 8.437, 16.921], [0.993, 9.869, 23.053], [8.819, 5.063, 18.968], [4.765, 1.088, 20.393], [10.124, 9.869, 24.527], [0.996, 2.867, 23.055], [2.435, 2.868, 24.584], [7.684, 4.652, 16.706], [0.466, 5.146, 15.325], [0.231, 8.788, 18.834], [2.941, 8.092, 18.963], [4.871, 9.864, 24.525], [8.833, 4.612, 24.155], [4.877, 2.864, 24.532], [4.878, 6.368, 24.531], [7.681, 9.864, 24.59], [2.111, 4.617, 22.768], [3.533, 9.887, 20.628], [10.12, 4.524, 20.404], [10.082, 4.613, 22.57], [2.075, 9.911, 19.149], [1.531, 9.683, 16.952], [7.077, 2.001, 16.408], [4.592, 0.266, 12.684], [0.911, 4.538, 18.796], [1.349, 6.119, 13.837], [7.076, 3.834, 14.976], [1.948, 2.474, 16.893], [7.406, 2.939, 18.463], [7.637, 10.472, 15.554], [5.178, 2.299, 12.411], [7.01, 6.532, 18.142], [10.29, 7.142, 13.091], [2.613, 10.69, 14.809], [8.958, 6.905, 16.989], [-0.028, 9.752, 12.484], [6.036, 2.844, 20.868], [0.145, 2.664, 14.988], [8.188, 7.772, 19.604], [3.467, 1.876, 15.776], [3.921, 8.925, 16.174], [2.632, 2.874, 14.336], [6.331, 4.287, 11.176], [6.072, 4.578, 18.8], [5.676, 0.187, 14.416]]}, "run_times": ["melt and quench of 2 cells with the learned potential PET-MAD, 64 runs (168 atoms): 2,161 to 6,933 s each on 4 vCPUs (AMD EPYC, Intel Xeon).", "r²SCAN relaxation, 127 runs (168 atoms): 713 to 6,654 s each on 16 vCPUs (AMD EPYC, Intel Xeon).", "HSE06 single point, 4 runs (168 atoms): 959 to 1,657 s each on 16 vCPUs (AMD EPYC, Intel Xeon).", "r²SCAN relaxation, with no result as it passed its time limit: 21,604 s on 16 vCPUs (Intel Xeon)."]}